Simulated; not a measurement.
{"formula": "CaMg3(CO3)4", "space_group": "R32", "property": "point defect", "of": {"defect": "Mn on Mg's site"}, "method": {"name": "r²SCAN supercell at one k-point, searched from several starting structures in PBEsol, corrected for its size, and set against HSE06's band edges", "program": "VASP 6.6.1, with our DFT code for the band edges and the permittivity, and pydefect 0.10.1 for the correction", "known_error": "Twenty-nine levels of Ti to Cu, nearly all in tetrahedral semiconductors, were 0.2 eV from measured ones on average, but both in gaps of over 3.5 eV were 0.8 too high; formation energies were 0.5 eV off for Schottky and Frenkel pairs, nearly all in halides, and a like calculation of neutral oxygen vacancies was 0.8 eV off."}, "notes": ["Charges from +3 to −1 were calculated, in a supercell of 80 atoms whose images lie 9.5 Å apart. There, at one mean-value k-point, away from Γ, VASP relaxed 31 defect structures with PBEsol, and then, with r²SCAN, the best at each charge that the defect held. A relaxation stops, often at its first step in the second functional, once it is predicted to gain under 4 meV more in the first or 8 meV in the second, and that gain is counted. One that runs out of steps may have up to 50 meV left. The size correction (after Kumagai and Oba) uses a static permittivity of 7.8 to 8.5 by axis.", "The remaining notes are on the crystal's structure and ground state.", "The gap in r²SCAN is typically 20 to 30% too narrow, by our tests."], "caution": "Some of these results are doubtful; see the notes after them.", "values": {"host_band_gap_eV": 7.04, "stable_charges": [2, 1, 0, -1], "transition_levels": [{"charges": "+2/+1", "above_valence_band_eV": 0.91, "below_conduction_band_eV": 6.12}, {"charges": "+1/0", "above_valence_band_eV": 2.1, "below_conduction_band_eV": 4.94}, {"charges": "0/-1", "above_valence_band_eV": 6.24, "below_conduction_band_eV": 0.79}], "formation_energy_with_fermi_level_at_valence_band_top_eV": {"+2": -2.99, "+1": -2.08, "0": 0.02, "-1": 6.26}, "formation_energy_with_fermi_level_in_mid_gap_eV": 0.02, "growth_for_these_energies": {"favours_the_defect": "most", "chemical_potentials_from_elements_at_0_K_eV": {"Mn": -3.21, "Mg": -5.55}, "in_equilibrium_with": ["the phases into which the crystal would decompose, in its place", "solid MgCO₃ from the Materials Project", "solid MnCO₃ from the Materials Project"]}, "unpaired_electrons": {"+2": 3, "+1": 4, "0": 5, "-1": 4}, "capture_of_a_carrier": {"charge_before": 1, "captures": "electron", "zero_phonon_line_eV": 4.94, "relaxation_energy_eV": 1.34, "mean_phonon_energy_meV": 95, "huang_rhys_factor": null, "classical_barrier_to_nonradiative_capture_eV": 2.42, "emission_peak_if_radiative_eV": 3.6, "emission_width_at_300_K_eV": 0.86}}, "structure": {"cell": {"a": 9.507, "c": 7.773}, "sites": [["Ca", "3a", 0, 0, 0], ["Mg", "9d", 0.5438, 0, 0], ["C", "3b", 0, 0, 0.5], ["C", "9e", 0.4553, 0, 0.5], ["O", "9e", 0.5909, 0, 0.5], ["O", "9e", 0.8649, 0, 0.5], ["O", "18f", 0.0106, 0.2088, 0.1826]], "relaxed_in": "r²SCAN", "starting_structure": "a measured one from the Crystallography Open Database"}, "ground_state": {"method": "r²SCAN", "program": "our DFT code", "energy_above_hull_meV_per_atom": 5, "magnetic_order": "none"}, "notes_on_the_results": {"notes": ["Aligned by the mean electrostatic potential, HSE06's valence-band top lies 0.93 eV below r²SCAN's, and its conduction-band bottom 0.46 eV above r²SCAN's, whose gap is 5.64 eV with the supercell's settings. Unless it is said below, a deep level stays put while those edges move, so its depth changes by that edge's shift.", "At a charge of +2, with three unpaired electrons and 93% of the atoms' spin on one Mn, it has 6 O at 1.91 to 1.98 Å, where Mg had 6 O at 2.03 to 2.10 Å. At a charge of +1, with four unpaired electrons and 94% of the atoms' spin on one Mn, it has 6 O at 1.96 to 2.13 Å, where Mg had 6 O at 2.03 to 2.10 Å. At a charge of 0, with five unpaired electrons and 96% of the atoms' spin on one Mn, it has 6 O at 2.12 to 2.19 Å, where Mg had 6 O at 2.03 to 2.10 Å. At a charge of −1, with four unpaired electrons and 87% of the atoms' spin on one Mn, it has 6 O at 2.00 to 2.24 Å, where Mg had 6 O at 2.03 to 2.10 Å.", "These energies put the crystal 5 meV per atom above its competing phases of other formulas, which is within the functional's error, so it is taken as level with them, which narrows the chemical potentials' range or fixes them.", "At a charge of +1 the defect can capture an electron from the conduction-band bottom, which frees 4.94 eV. The atoms then move, by 3.8 amu^½ Å in mass-weighted distance, and give 1.34 eV to phonons, so the emission peaks at 3.60 eV. Of that relaxation, 0.50 eV is the correction for the cell's size, mostly for the ions' polarisation beyond it. The motion and its forces are only those within the cell. By the forces that set off that motion, the phonons' mean energy is 95 meV, and so the Huang–Rhys factor is 14. That makes the band 0.84 eV wide at half its height in the cold, and 0.86 eV at 300 K. The two states' parabolas cross 2.4 eV up, which is the classical barrier to capture without light. Any error in HSE06's gap passes into these energies. Stiff modes rule the phonons' mean energy, and far softer ones the atoms' motion, so that Huang–Rhys factor can't be trusted. This isn't the light of a transition within Mn's own d or f shells, which wasn't calculated. The electron is taken from its band's edge, though by this method it first traps itself in this crystal, by 1.60 eV, which would lower the zero-phonon line by as much. In our tests in GaN, this method's emission peaks were 0.15 to 0.9 eV too low.", "At a charge of +3 and +2 at least one starting structure didn't settle, or rearranged the whole cell, and is left out. Where Mn has a partly filled d or f shell, its levels are less sure, since r²SCAN misplaces such a shell.", "With the Fermi level at the valence-band top, the formation energy is −0.40 eV at a charge of +3. By these runs that charge is never stable, and in a larger cell the defect may not keep it.", "O₂ is taken as no richer than at 1000 K and 1 bar, and all else is at 0 K. With the Fermi level less than 2.08 eV above the valence-band top, or less than 0.77 eV below the conduction-band bottom, its energy is below zero, so it would form until it had pushed the Fermi level back.", "The level (+2/+1) lies inside r²SCAN's own valence band, and would leave the gap if it moved with that edge to HSE06's. By this method, the last hole at a charge of +2 is bound hardly more deeply, if at all, than one that traps itself in the perfect crystal, which gains 1.09 eV with its self-interaction avoided. So it may belong or pass to the host, and that charge may not be stable. By this method, the last electron at a charge of −1 is bound hardly more deeply, if at all, than one that traps itself in the perfect crystal, which gains 1.60 eV with its self-interaction avoided. So it may belong or pass to the host, and that charge may not be stable. Only the nearest neighbours are listed, so longer bonds may be left out. HSE06 often makes so wide a gap too narrow, by a few tenths of an eV or, in the widest, by over 2 eV, so levels may lie further from one edge or both than is given, and one just inside the true gap may be missed. The edges' error also passes into the formation energies of charged states, and of those with a shallow or localised carrier."]}, "run_times": {"this_property": ["Our DFT code, r²SCAN single point (20 atoms, 54 k-points): 12 s on 4 vCPUs (AMD EPYC).", "Our DFT code, HSE06 single point with band energies (20 atoms, 3×3×3 k-mesh, bands at 4 k-points): 36 s on 16 vCPUs (AMD EPYC).", "Our DFT code, r²SCAN single point with band energies (20 atoms, 100 k-points, bands at 4 k-points): 14 s on 4 vCPUs (AMD EPYC).", "Our DFT code, r²SCAN DFPT Γ-point phonons, permittivity and Born charges with their ground state (20 atoms, 54 k-points, further k-points of its own for the field's response): 31 s on 16 vCPUs (AMD EPYC).", "pydefect, finite-size charge corrections, 29 runs: 2 to 3 s each on 4 vCPUs, summing to 69 s.", "Its runs, timed or not, include those on the perfect crystal, and any on an element, but not those behind its hull of competing phases."]}}